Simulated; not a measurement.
{"formula": "Mn2NiPt8", "space_group": "C2/m", "property": "orbital make-up of the electronic states", "method": {"name": "r²SCAN, with Löwdin's projections of the states", "program": "our DFT code", "known_error": "In our tests on 61 crystals, our DFT code and VASP agreed within 0.05 eV on a centre and 1 point on a share nine times in ten, but another choice of orbitals often changes a share by 10 to 60% of itself, and typically moves a centre by 0.1 eV, or by 0.3 for an early metal's d and 0.7 for a metal's p."}, "notes": ["Our DFT code projects the states on free atoms' orbitals, made orthogonal by Löwdin's method, and our own script averages over energy, so counts and shares are approximate.", "A shell's centre is the mean energy of the middle 80% of its filled states, over all its element's atoms, and its marks are the means around their 10% and 90% points. Its count includes its share of the bonds, so a formally empty shell has one too.", "Energies are from the Fermi level, and states are counted down to −12 eV. A shell may have gaps between its marks, so its centre is a mean and needn't be a level. Weight in a distant band can pull a mark far out, and the centre too.", "Densities of states are of both spins, and are converged to about 5%, except beside narrow peaks and in dips. Those at the Fermi level are averaged over about 0.1 eV, so beside a steep edge they take in its tail.", "The rest of the states lies in shells that aren't named, such as most elements' outer s, or in no orbital, as between the atoms. Most metals' empty p shells aren't projected on, so their neighbours' counts and shares take in part of that weight.", "These states are calculated without spin–orbit coupling, which would split Pt 5d.", "The remaining notes are on the crystal's structure and ground state.", "r²SCAN can give a metal moments that are too large, or that the real one lacks, and can choose the wrong order."], "caution": "The crystal's structure or ground state is in some doubt; see the notes after the results.", "values": {"filled_shells": {"Mn 3d": {"electrons_per_atom": 5.5, "centre_eV": -3.09, "lower_mark_eV": -5.3, "upper_mark_eV": -1.1}, "Ni 3d": {"electrons_per_atom": 8.7, "centre_eV": -2.13, "lower_mark_eV": -4.2, "upper_mark_eV": -0.6}, "Pt 5d": {"electrons_per_atom": 9.0, "centre_eV": -3.48, "lower_mark_eV": -6.0, "upper_mark_eV": -0.9}}, "states_at_the_fermi_level_per_eV_per_atom": 0.8, "mean_states_per_eV_per_atom_in_ranges_from_the_fermi_level": {"−1.5 to 0 eV": 1.16, "−0.3 to 0 eV": 0.81, "0 to 0.3 eV": 0.78, "0 to 1.5 eV": 0.53}, "shares_at_the_fermi_level_percent": {"Pt 5d": 73, "Ni 3d": 13, "Mn 3d": 5, "the rest": 9}, "states_at_the_fermi_level_per_eV_per_atom_of_its_element": {"Mn 3d": 0.22, "Ni 3d": 1.16, "Pt 5d": 0.8}}, "structure": {"cell": {"a": 14.005, "b": 3.91, "c": 6.165, "beta": 105.85}, "sites": [["Mn", "4i", 0.274, 0, 0.3579], ["Ni", "2a", 0, 0, 0], ["Pt", "4i", 0.0936, 0, 0.4465], ["Pt", "4i", 0.1801, 0, 0.9147], ["Pt", "4i", 0.3617, 0, 0.8109], ["Pt", "4i", 0.4534, 0, 0.2721]], "relaxed_in": "r²SCAN", "starting_structure": "a calculated one from the Alexandria database"}, "ground_state": {"method": "r²SCAN", "program": "our DFT code", "energy_above_hull_meV_per_atom": 78, "magnetic_order": "ferrimagnetic"}, "notes_on_the_results": {"notes": ["Within 1.5 eV of the Fermi level the density of states, per eV and atom and averaged over about 0.1 eV, is highest (1.42) at the lower end of that range. Within 1.5 eV of the Fermi level it is lowest (0.41) at +1.10 eV.", "The remaining notes are on the crystal's structure and ground state.", "In its magnetic order, a distortion shifts atoms by up to 0.02 Å, which is averaged out in the structure that is given."]}, "run_times": {"this_property": ["Our DFT code, r²SCAN single point with density of states, with its SCF unconverged (11 atoms, 600 k-points, 3,564-point k-mesh for the density of states, spin-polarised): 6.3 min on 16 vCPUs (AMD EPYC).", "Our DFT code, r²SCAN single point with density of states (11 atoms, 600 k-points, 3,564-point k-mesh for the density of states, spin-polarised): 14 min on 32 vCPUs (Intel Xeon).", "Together these used 9.3 vCPU-hours."]}}